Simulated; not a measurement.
{"formula": "Hf6MoZn5", "space_group": "Cmmm", "property": "relaxed structure and formation energy", "method": {"name": "r²SCAN", "program": "dft", "known_error": "On alloys and other crystals with few anions or none in our tests, it missed measured formation enthalpies by 0.05 eV per atom and volumes by 1.5% on average. Its competing phases and elements may have used any of our builds. Put on one zero, their energies agreed within 0.13 meV per atom in nine of ten, but about one magnetic run in fifty ended in another state."}, "notes": ["A learned potential took the relaxation's first steps, and DFT finished it. No distortion of lower symmetry was looked for, except any that an order of spins or orbitals brings, so the crystal may be unstable against one.", "The values with spin–orbit coupling rest on a further run, with no atom moved. All the others leave it out.", "The hull is built from a list of measured and predicted phases of these elements, in the same method. Most of those were relaxed by a learned potential and then loosely by DFT, which in a few left the potential's cell as it was.", "In our tests the cohesive energies of 22 transition metals missed by 0.4 eV per atom on average, and a compound carries its elements' errors in proportion.", "The states at the Fermi level are averaged over about 0.1 eV.", "A label such as Hf1 counts that element's sites, in the structure's order.", "The formation energy is relative to hcp Hf, bcc Mo and hcp Zn.", "Our list of phases has no other structure of this formula, so none was compared."], "values": {"formation_energy_eV_per_atom": -0.244, "energy_above_hull_meV_per_atom": 0, "cohesive_energy_eV_per_atom": 4.51, "band_gap_eV": 0.0, "states_at_fermi_level_per_eV_per_atom": 0.63, "unenhanced_sommerfeld_coefficient_mJ_per_K2_per_mol_of_atoms": 1.48, "density_g_per_cm3": 11.58, "volume_Å3_per_atom": 17.85, "magnetic_order": "none", "formation_energy_with_spin_orbit_eV_per_atom": -0.245, "band_gap_with_spin_orbit_eV": 0.0, "states_at_fermi_level_with_spin_orbit_per_eV_per_atom": 0.64, "dimensions_of_bonding": 3, "is_polar": false, "nearest_neighbours_Å": {"Hf–Zn": 2.8, "Hf–Mo": 2.83}, "neighbours": {"Hf1": "6 Zn (2 at 2.80, 2 at 2.86 and 2 at 2.87 Å), 2 Mo at 2.85 Å and 6 Hf (1 at 3.28 and 5 at 3.29 Å)", "Hf2": "1 Mo at 2.83 Å, 7 Zn at 2.84 to 2.90 Å and 6 Hf (1 at 3.25, 2 at 3.29 and 3 at 3.32 Å)", "Mo": "8 Hf (4 at 2.83 and 4 at 2.85 Å) and 6 Zn (4 at 3.26 and 2 at 3.28 Å)", "Zn1": "8 Hf (4 at 2.85 and 4 at 2.86 Å), 2 Mo at 3.28 Å and 4 Zn at 3.32 Å", "Zn2": "8 Hf (2 at 2.80, 4 at 2.84 and 2 at 2.90 Å), 2 Mo at 3.26 Å and 4 Zn (2 at 3.28 and 2 at 3.38 Å)", "Zn3": "8 Hf (2 at 2.85, 4 at 2.86 and 2 at 2.87 Å) and 6 Zn (2 at 3.26, 2 at 3.28 and 2 at 3.32 Å)"}, "lowest_mixture_of_other_formulas": [{"formula": "Hf3MoZn2", "space_group": "Cmmm", "share_of_atoms": 0.5, "formation_energy_eV_per_atom": -0.22, "structure_is_from": "Alexandria"}, {"formula": "Hf6Zn7", "space_group": "R-3m", "share_of_atoms": 0.406, "formation_energy_eV_per_atom": -0.256, "structure_is_from": "OQMD"}, {"formula": "Hf2Zn", "space_group": "I4/mmm", "share_of_atoms": 0.094, "formation_energy_eV_per_atom": -0.202, "structure_is_from": "the Materials Project"}], "energy_above_that_mixture_meV_per_atom": -12}, "structure": {"cell": {"a": 4.67, "b": 13.975, "c": 6.566}, "sites": [["Hf", "4k", 0, 0, 0.2498], ["Hf", "8n", 0, 0.3342, 0.2474], ["Mo", "2b", 0.5, 0, 0], ["Zn", "2c", 0.5, 0, 0.5], ["Zn", "4i", 0, 0.1625, 0], ["Zn", "4j", 0, 0.1687, 0.5]], "relaxed_in": "r²SCAN", "before_relaxation": {"source": "a calculated one from the Alexandria database", "space_group": "Cmmm", "cell": {"a": 4.696, "b": 14.042, "c": 6.612}, "sites": [["Hf", "4k", 0, 0, 0.249], ["Hf", "8n", 0, 0.3347, 0.2475], ["Mo", "2b", 0.5, 0, 0], ["Zn", "2c", 0.5, 0, 0.5], ["Zn", "4i", 0, 0.1641, 0], ["Zn", "4j", 0, 0.1689, 0.5]]}}, "notes_on_the_results": {"notes": ["The relaxed crystal is itself among the listed phases, one from Alexandria.", "No lower state came from starting with parallel or opposed spins."]}, "run_times": {"relaxation_and_ground_state": ["The learned potential PET-MAD, first guess at the structure, which DFT may not use (12 atoms): 13 s on 4 vCPUs (AMD EPYC).", "r²SCAN single point, 8 runs (12 atoms): from 11 s (144 k-points, light settings) to 41 s (144 k-points, spin-polarised, light settings) on 4 vCPUs (AMD EPYC), summing to 3.7 min.", "r²SCAN single point, 3 runs: from 15 s (12 atoms, 432 k-points) to 23 s (24 atoms, 72 k-points, spin-polarised, light settings) on 16 vCPUs (AMD EPYC), summing to 56 s.", "r²SCAN relaxation (12 atoms, 200 k-points, 5 steps): 14 s on 16 vCPUs (AMD EPYC).", "r²SCAN single point with band energies (12 atoms, 192 k-points, bands at 188 k-points): 17 s on 16 vCPUs (AMD EPYC).", "r²SCAN single point with density of states (12 atoms, 135 k-points, 1,080-point k-mesh for the density of states): 14 s on 16 vCPUs (AMD EPYC).", "r²SCAN+SOC single point with density of states (12 atoms, 135 k-points, 1,080-point k-mesh for the density of states): 71 s on 16 vCPUs (AMD EPYC).", "Together these used 62 vCPU-minutes."]}}